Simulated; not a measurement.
{"fragment": "CH2NH", "formula": "CH3N", "face": "NiSi₂(111)", "about": "Part of a network of reactions for the thermal atomic layer deposition of NiSi2 on itself. The slab was cut from the crystal at rev-vdW-DF2's lattice (a = 5.437 Å), and is 10.9 Å thick, with its lowest 50% of atoms held and Si outermost. In rev-vdW-DF2 it had the lowest surface energy of 18 endings of 9 low-index faces that aren't polar, each in its smallest cell, at chemical potentials midway between those of the film's equilibria with its two neighbouring solids. In rev-vdW-DF2's tests of this slab with Cl, CO and an adatom, a finer k-mesh than the energies' moved an energy of adsorption by up to 0.02 eV (2.5%), a wider cell (where the site was the same) by 0.009 eV (1.1%), and more held layers by 0.01 eV (1.2%), where the percentages are of those energies' mean size.", "method": "Plane-wave PAW DFT. rev-vdW-DF2 made the structures and vibrations, from starts that learned potentials proposed, and r²SCAN+rVV10, optB88-vdW and RPBE are single points on those structures. optB88-vdW is close kin to rev-vdW-DF2, so their agreement shows little, and RPBE has no dispersion, so it binds large fragments too weakly. A star marks what is adsorbed. Each fragment is alone in its cell on a clean face, where a film that grows is crowded and rough. Energies are electronic, with no zero-point energy unless they say so. The slab is Ni36Si72, with its lowest 54 atoms held, in a cell of 1.15 nm² by 27.5 Å, with a dipole correction. Its k-mesh is 2×2 shifted for structures and 3×3 shifted for energies, which are extrapolated from a Gaussian smearing of 0.2 eV. Each energy had a search for lower electronic states. rev-vdW-DF2's also tested for a magnet, and the other methods have spin only where it found one. Free molecules and solids were relaxed in rev-vdW-DF2 too, in cells and meshes of their own, and each method has one cutoff for them and the slab. Atoms count as bonded within 1.22 times the sum of their covalent radii plus 0.1 Å, and hollows of different stacking aren't told apart. Wavenumbers are with the slab held still, so by the reduced mass the stretch of a bond to one of its atoms is too low, by up to about half where that atom is much the lighter.", "search": "The learned potential PET-MAD relaxed 40 starts, which were made by docking it at random sites. It then tried 16 changes to the lowest. Another learned potential relaxed 96 more starts. DFT relaxed 3 of the proposed structures.", "known_errors": ["Against 9 binding energies of H, O and small molecules on Ru, Rh and Ir, derived from measurements, the mean absolute error was 0.33 eV (29% of the mean size) in rev-vdW-DF2, 0.49 (43%) in r²SCAN+rVV10, 0.33 (29%) in optB88-vdW and 0.29 (25%) in RPBE. In rev-vdW-DF2, all of them were too strong. RPBE's error is mostly that of NH₃ and two alkanes, which it binds too weakly or not at all. In rev-vdW-DF2, 7 differences between them of over 0.2 eV (0.61 on average) were 25% off, and 100% had the right sign. So rev-vdW-DF2 missed our pass mark (0.2 eV and 25%, with differences under 50% off and 85% right in sign). Trends between faces are barely tested. No measured case had a halogen, a precursor or a large ligand, or was on Mo or a compound.", "A random 75 early fragments were searched again, about three times as hard and from another seed. In rev-vdW-DF2 that found a state over 0.1 eV lower (3% of a mean formation energy) in 6 of them, by at most 0.8 eV. The larger ones among them had had about 50 to 65 starts on PET-MAD, where later ones have 112."], "adsorption_energy_eV": {"reaction": "CH2NH(g) → CH2NH*", "rev-vdW-DF2": -1.42, "r²SCAN+rVV10": -1.57, "optB88-vdW": -1.45, "RPBE": -0.8, "range": "0.77 eV, 59% of their mean size (0.15 eV without RPBE)", "signs": "agree"}, "formation_energy_eV": {"reaction": "CH4(g) + NH3(g) → CH2NH* + 2 H2(g)", "rev-vdW-DF2": 0.98, "r²SCAN+rVV10": 1.11, "optB88-vdW": 0.9, "RPBE": 1.66, "range": "0.76 eV, 65% of their mean size (0.21 eV without RPBE)", "signs": "agree"}, "desorption": {"about": "Whole, by detailed balance with an ideal gas, assuming that every collision sticks with no barrier, on 15 sites a nm². It may react sooner. The adsorbate's atoms vibrate harmonically on a rigid slab, with imaginary modes and those under 50 cm⁻¹ raised to that, which understates the entropy of what is loosely bound.", "°C": [200, 300, 400], "rev-vdW-DF2_zero_point_change_on_adsorbing_eV": 0.06, "free_energy_of_adsorption_at_10_Pa_eV": {"rev-vdW-DF2": [-0.11, 0.15, 0.41], "r²SCAN+rVV10": [-0.26, 0.01, 0.27], "optB88-vdW": [-0.13, 0.13, 0.39], "RPBE": [0.52, 0.78, 1.04]}, "log10_rate_constant_per_s": {"rev-vdW-DF2": [3.0, 5.5, 7.2], "r²SCAN+rVV10": [1.4, 4.2, 6.1], "optB88-vdW": [2.7, 5.3, 7.0], "RPBE": [9.7, 11.0, 11.9], "range": [8.3, 6.8, 5.8], "range_without_RPBE": [1.6, 1.3, 1.1]}}, "in_rev-vdW-DF2": {"bonded": "C to 1 Si; N to 1 Si", "bonds_to_the_slab_Å": {"C1–Si(s)": [1.99], "N4–Si(s)": [1.77]}, "own_bonds_Å": {"C1–H2": 1.1, "C1–H3": 1.11, "C1–N4": 1.47, "N4–H5": 1.02}, "bader_charge_e": -1.23, "bader_charges_e": {"C1": -0.23, "H2": 0.03, "H3": 0.02, "N4": -1.41, "H5": 0.37}, "work_function_eV": {"clean": 4.74, "with_it": 4.41}, "largest_move_of_a_slab_atom_Å": 0.31, "wavenumbers_cm-1": "135 186 267 325 472 568 698 958 1122 1167 1296 1390 2877 2967 3435", "poses_and_their_eV_above_it_on_the_structures_mesh": [["C to 1 Si; N to 1 Si", 0.0], ["C to 1 Si; N to 1 Ni and 1 Si", 0.06], ["N to 1 Si", 0.3]], "structure_Å": "C1 0.00 0.00 1.78; H2 -0.81 -0.05 2.53; H3 0.84 -0.63 2.13; N4 0.40 1.40 1.60; H5 -0.02 2.03 2.30; Si(s) -0.59 -0.84 0.08; Si(s) 1.10 2.12 0.15"}, "run_times": ["a search for a fragment's poses with the learned potential PET-MAD (113 atoms): 218 s on 16 vCPUs (AMD EPYC).", "relaxations with a learned potential, and not DFT (113 atoms): 17 s on one shared H100.", "rev-vdW-DF2 relaxation of a slab, 4 runs (108 to 113 atoms): 33 to 140 s each on 16 vCPUs (AMD EPYC).", "rev-vdW-DF2 single point on a slab, with a search for lower electronic states, 4 runs (108 to 113 atoms): 26 to 305 s each on 16 vCPUs (AMD EPYC).", "r²SCAN+rVV10 single point on a slab, with a search for lower electronic states, 2 runs (108 to 113 atoms): 128 to 201 s each on 16 vCPUs (AMD EPYC).", "optB88-vdW single point on a slab, with a search for lower electronic states, 2 runs (108 to 113 atoms): 44 to 47 s each on 16 vCPUs (AMD EPYC).", "RPBE single point on a slab, with a search for lower electronic states, 2 runs (108 to 113 atoms): 45 to 67 s each on 16 vCPUs (AMD EPYC, Intel Xeon).", "rev-vdW-DF2 force constants of an adsorbate by finite differences in the DFT code (113 atoms): 715 s on 16 vCPUs (AMD EPYC)."]}